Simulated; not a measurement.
{"formula": "Y2Ti2O5Te2", "space_group": "I4/mmm", "property": "electric field gradients and quadrupole couplings", "method": {"name": "r²SCAN+rVV10", "program": "dft", "known_error": "In our tests on 74 crystals, 83 quadrupole couplings of various elements lay typically 10% from the measured ones, and within 25% four times in five, though small ones can be far off."}, "notes": ["The gradients are for atoms at rest. Vzz is the tensor's principal value of largest size. A coupling is the size of eQVzz/h, for the isotope's tabulated quadrupole moment Q (Stone, IAEA, INDC(NDS)-0833, 2021). A site's number counts its element's sites in the structure's order.", "Spin–orbit coupling is left out, which can move the gradients at and beside Te. In our tests it moved some heavy elements' by next to nothing, and Bi's in Bi₂Se₃ by over half."], "caution": "Some of these results are doubtful; see the notes after them.", "structure": {"cell": {"a": 3.832, "c": 26.764}, "sites": [["Y", "4e", 0, 0, 0.3633], ["Ti", "4e", 0, 0, 0.0671], ["O", "2a", 0, 0, 0], ["O", "8g", 0, 0.5, 0.0836], ["Te", "4e", 0, 0, 0.1928]], "relaxed_in": "r²SCAN+rVV10", "starting_structure": "a calculated one from the Alexandria database"}, "values": {"sites": {"Y": {"Vzz_1e21_V_per_m2": 4.27, "asymmetry": 0.0}, "Ti": {"Vzz_1e21_V_per_m2": 2.78, "asymmetry": 0.0, "Vzz_axis": "along c (towards a neighbouring O)", "isotope": "49Ti", "quadrupole_coupling_size_MHz": 16.6, "highest_NQR_line_MHz": 3.56}, "O1": {"Vzz_1e21_V_per_m2": 1.76, "asymmetry": 0.0, "isotope": "17O", "quadrupole_coupling_size_MHz": 1.09, "highest_NQR_line_MHz": 0.327}, "O2": {"Vzz_1e21_V_per_m2": 2.8, "asymmetry": 0.12, "isotope": "17O", "quadrupole_coupling_size_MHz": 1.73, "highest_NQR_line_MHz": 0.518}, "Te": {"Vzz_1e21_V_per_m2": 6.91, "asymmetry": 0.0}}}, "ground_state": {"method": "r²SCAN+rVV10", "program": "dft", "energy_above_hull_meV_per_atom": 56, "magnetic_order": "none"}, "notes_on_the_results": {"notes": ["At Y, O1, O2 and Te, a coarser mesh of k-points may change the gradient by up to a quarter, or by 0.04 × 10²¹ V/m² where it is small.", "The remaining notes are on the crystal's structure and ground state.", "The ground state's bands, in r²SCAN+rVV10, touch or overlap only slightly, and that functional can close a real gap."]}, "run_times": {"this_property": ["r²SCAN+rVV10 single point with electric field gradients (11 atoms, 1,152 k-points): 13 s on 16 vCPUs (AMD EPYC).", "r²SCAN+rVV10 single point with electric field gradients (11 atoms, 484 k-points): 25 s on 4 vCPUs (AMD EPYC).", "Together these used 5.1 vCPU-minutes."]}}